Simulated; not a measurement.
{"formula": "MgCr2O4", "space_group": "Fd-3m", "property": "relaxed structure and ground state", "method": {"name": "SCAN", "program": "VASP 6.6.1", "in_general": "The crystal is relaxed with density functional theory in VASP, a plane-wave PAW code, using SCAN, a meta-GGA functional, with spin. DFT starts from a learned potential's guess (PET-MAD or PET-OMat) where that lies near the starting structure, and from the starting structure too where the guess goes far. A few collinear magnetic orders are tried wherever a moment survives, and the relaxation keeps the starting symmetry unless such an order lowers it. All this is at 0 K, for perfectly ordered crystals, without zero-point energy, spin–orbit coupling, a Hubbard U or long-range dispersion forces. VASP gives the energies, forces and stresses, and our own optimiser moves the atoms and the cell, with the stress corrected for the finite cutoff."}, "structure": {"origin_choice": 2, "cell": {"a": 8.314}, "sites": [["Mg", "8a", 0.125, 0.125, 0.125], ["Cr", "16d", 0.5, 0.5, 0.5], ["O", "32e", 0.2609, 0.2609, 0.2609]], "relaxed_in": "SCAN", "starting_structure": "a measured one from the Crystallography Open Database", "before_relaxation": {"space_group": "Fd-3m", "origin_choice": 2, "cell": {"a": 8.327}, "sites": [["Mg", "8a", 0.125, 0.125, 0.125], ["Cr", "16d", 0.5, 0.5, 0.5], ["O", "32e", 0.2589, 0.2589, 0.2589]]}}, "values": {"volume_Å3_per_atom": 10.26, "density_g_per_cm3": 4.45, "formation_energy_eV_per_atom": -2.725, "band_gap_eV": 3.2, "least_direct_gap_eV": 3.2, "magnetic_order": "antiferromagnetic", "net_spin_moment_μB_per_formula_unit": 0.0, "largest_atomic_spin_moment_μB": 2.39}, "measured": ["Measured at an unlisted temperature: a = 8.329 Å (Tarantino et al., IUCrJ, 2016; COD 1543900). The relaxed volume is 0.5% smaller. In the measured cell, the relaxed fractional coordinates put every atom within 0.01 Å of its measured place.", "The calculation began from the structure of COD 1533115 (Ehrenberg et al., Powder Diffraction 17, 230, 2002)."], "notes_on_the_results": {"notes": ["Relaxed MgCr₂O₄: space group Fd-3m, 14 atoms in the primitive cell, 10.26 Å³ per atom, 4.45 g/cm³", "Neighbours: Mg has 4 O at 1.96 Å [MgO₄ tetrahedron]. Cr has 6 O at 1.99 Å [CrO₆ octahedron, angles 85 to 95°]. O has 1 Mg at 1.96 Å and 3 Cr at 1.99 Å. The shortest Cr–Cr distance is 2.94 Å, Mg–Cr 3.45 Å and Mg–Mg 3.60 Å.", "Formation energy: −2.725 eV per atom, from hcp Mg (space group P6_3/mmc), antiferromagnetic bcc Cr (space group Im-3m) and O₂ molecules.", "Magnetism: antiferromagnetic, with no net moment. Spins are opposed in 2/3 of the Cr–Cr pairs at 2.94 Å. The spins form (210) layers 0.9 Å apart, two up and two down. The moments within atomic spheres, whose radii are about 0.4 of each atom's shortest bond and so grow with it, are Cr ±2.39 μB.", "This is the lowest state found from six collinear starts. On the structure relaxed from parallel spins, rougher runs with fewer k-points give the states these energies in meV per Cr, by the share of Cr–Cr pairs that are opposed: this order (2/3 at 2.95 Å and 1/3 at 5.10 Å), −37; 2/3 at 2.95 Å and 2/3 at 5.10 Å, −35; half at 2.95 Å and half at 5.10 Å, −27; 1/3 at 2.95 Å and 2/3 at 5.10 Å, −18.6; parallel, 0. With each relaxed and with the full k-points, this state lies 41 meV per Cr below parallel spins. The list leaves out the state without moments, which lies at +2481.", "This order strains the crystal by up to 0.2% and shifts atoms by up to 0.01 Å, which is averaged out in the structure above.", "Band gap (SCAN): 3.20 eV, direct. That is in the zone of the magnetic cell, which is twice as large as the crystal's primitive cell and folds its bands."]}, "run_times": {"this_calculation": ["The learned potential PET-OMat, first guess at the structure, which DFT may not use (14 atoms): 10 s on 4 vCPUs (Intel Xeon).", "VASP, SCAN single point, 9 runs: from 1.8 min (14 atoms, 3×3×3 k-mesh, light settings) to 13 min (28 atoms, 32 k-points, spin-polarised, light settings) on 4 vCPUs (AMD EPYC), summing to 54 min.", "VASP, SCAN single point (28 atoms, 72 k-points, spin-polarised): 14 min on 16 vCPUs (AMD EPYC).", "The learned potential PET-OMat, finite-difference Hessian to precondition DFT's relaxation, 2 runs: 10 s (28 atoms) and 11 s (14 atoms) on 4 vCPUs (Intel Xeon).", "VASP, SCAN relaxation, 2 runs (3×3×3 k-mesh, spin-polarised): 8.2 min (14 atoms, 3 steps) and 22 min (28 atoms, 4 steps) on 16 vCPUs (AMD EPYC).", "VASP, SCAN single point with band energies (28 atoms, 72 k-points, bands at 95 k-points, spin-polarised): 58 min on 16 vCPUs (AMD EPYC).", "Together these used 31 vCPU-hours."]}}